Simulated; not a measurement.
{"formula": "ZnSe2", "space_group": "Pa-3", "property": "infrared spectrum", "method": {"name": "r²SCAN, from the harmonic vibrations at Γ and the Born charges", "program": "dft", "known_error": "In our tests of r²SCAN on 200 measured infrared and Raman lines of 41 crystals, half of the frequencies were within 1.6% and nine in ten within 7%, soft ones worst, but no intensity was compared with a measurement."}, "notes": ["By symmetry, the optical modes are Ag + Eg + 3Tg, seen in Raman spectra alone; 5Tu, seen in infrared spectra alone; and 2Au + 2Eu, seen in neither.", "Only a few kinds of bond are examined in naming a mode's motion, so it may also stretch others.", "The lines are at their harmonic, transverse frequencies. Stability away from Γ wasn't calculated. Intensities are areas, averaged over directions and for a mole of the formula as it's written. A relative one has the largest as 100, and is null where symmetry forbids the line. Only the main shares of the kinetic energy are given.", "The remaining notes are on the crystal's structure and ground state.", "The gap in r²SCAN is typically 20 to 30% too narrow, by our tests."], "structure": {"cell": {"a": 6.307}, "sites": [["Zn", "4a", 0, 0, 0], ["Se", "8c", 0.3917, 0.3917, 0.3917]], "relaxed_in": "r²SCAN", "starting_structure": "a calculated one from the Materials Project"}, "values": {"infrared_active_lines": 5, "strongest_line_cm-1": 123, "its_intensity_km_per_mol": 450, "total_intensity_km_per_mol": 594, "highest_polar_longitudinal_frequency_cm-1": 183, "lines": [{"frequency_cm-1": 58, "symmetry": "Tu", "relative_intensity": 0, "raman_active": false, "kinetic_energy": "Zn 85%, Se 15%"}, {"frequency_cm-1": 67, "symmetry": "Eu", "relative_intensity": null, "raman_active": false, "kinetic_energy": "Zn 73%, Se 27%"}, {"frequency_cm-1": 86, "symmetry": "Au", "relative_intensity": null, "raman_active": false, "kinetic_energy": "Se 54%, Zn 46%"}, {"frequency_cm-1": 92, "symmetry": "Tu", "relative_intensity": 11, "raman_active": false, "kinetic_energy": "Zn 56%, Se 44%"}, {"frequency_cm-1": 123, "symmetry": "Tu", "relative_intensity": 100, "raman_active": false, "kinetic_energy": "Zn 54%, Se 46%", "motion": "stretches Zn–Se"}, {"frequency_cm-1": 130, "symmetry": "Au", "relative_intensity": null, "raman_active": false, "kinetic_energy": "Zn 54%, Se 46%"}, {"frequency_cm-1": 132, "symmetry": "Tg", "relative_intensity": null, "raman_active": true, "kinetic_energy": "Se 100%", "motion": "turns Se₂ groups"}, {"frequency_cm-1": 141, "symmetry": "Tu", "relative_intensity": 1, "raman_active": false, "kinetic_energy": "Zn 61%, Se 39%", "motion": "stretches Zn–Se"}, {"frequency_cm-1": 142, "symmetry": "Eu", "relative_intensity": null, "raman_active": false, "kinetic_energy": "Se 73%, Zn 27%", "motion": "shifts Se₂ groups"}, {"frequency_cm-1": 153, "symmetry": "Eg", "relative_intensity": null, "raman_active": true, "kinetic_energy": "Se 100%", "motion": "turns Se₂ groups"}, {"frequency_cm-1": 155, "symmetry": "Tg", "relative_intensity": null, "raman_active": true, "kinetic_energy": "Se 100%", "motion": "turns Se₂ groups"}, {"frequency_cm-1": 160, "symmetry": "Tu", "relative_intensity": 19, "raman_active": false, "kinetic_energy": "Se 85%", "motion": "shifts Se₂ groups"}, {"frequency_cm-1": 271, "symmetry": "Ag", "relative_intensity": null, "raman_active": true, "kinetic_energy": "Se 100%", "motion": "stretches Se–Se"}, {"frequency_cm-1": 274, "symmetry": "Tg", "relative_intensity": null, "raman_active": true, "kinetic_energy": "Se 100%", "motion": "stretches Se–Se"}]}, "ground_state": {"method": "r²SCAN", "program": "dft", "energy_above_hull_meV_per_atom": 135, "magnetic_order": "none"}, "notes_on_the_results": {"notes": ["The Born charges, as means over directions and each element's atoms, are 3.00 for Zn and −1.50 for Se. A line's dipole needn't follow from the mean Born charges, since their principal values run from −1.87 to −0.77 for Se. A flat surface's strongest phonon polariton, at which the permittivity is −1, lies at 180 cm⁻¹."]}, "run_times": {"this_property": ["r²SCAN DFPT Γ-point phonons, permittivity and Born charges with their ground state (12 atoms, 5×5×5 k-mesh, further k-points of its own for the field's response): 98 s on 4 vCPUs (AMD EPYC 9R45)."]}}